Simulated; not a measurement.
{"formula": "K3Cd2RhO6", "space_group": "C2/m", "property": "plasma frequency and Fermi velocity", "method": {"name": "r²SCAN", "program": "The DFT code and BoltzTraP2 26.3.1", "known_error": "In our tests on 28 metals, its plasma frequencies missed the measured ones by 13% in the median and were mostly too high, most of all in the magnets Fe and FeSn, at 1.7 and 2.6 times the measured."}, "notes": ["BoltzTraP2 interpolated the bands from 12008 irreducible k-points. The sums over the Fermi surface are at 300 K, without spin–orbit coupling. The plasma frequency is Drude's, unscreened. All electrons are taken to have one mean free path λ, which isn't calculated. Correlations that make electrons heavier are left out.", "These are the figures of the magnetic order that is given, and can change much with that order.", "The remaining notes are on the crystal's structure and ground state.", "Without a U, r²SCAN can turn an insulating oxide or halide with moments into a metal.", "r²SCAN can give a metal moments that are too large, or that the real one lacks, and can choose the wrong order."], "caution": "Some of these results are doubtful; see the notes after them.", "structure": {"cell": {"a": 5.775, "b": 9.989, "c": 6.241, "beta": 107.99}, "sites": [["K", "2a", 0, 0, 0], ["K", "4g", 0, 0.3272, 0], ["Cd", "4h", 0, 0.1661, 0.5], ["Rh", "2d", 0, 0.5, 0.5], ["O", "4i", 0.2745, 0, 0.6866], ["O", "8j", 0.2066, 0.3552, 0.6839]], "relaxed_in": "r²SCAN", "starting_structure": "a calculated one from the Alexandria database"}, "values": {"plasma_frequency_eV": 0.92, "rms_fermi_velocity_1e5_m_per_s": 1.89, "resistivity_times_mean_free_path_1e-16_ohm_m2": 116, "lowest_plasma_frequency_eV": 0.02, "highest_plasma_frequency_eV": 1.13, "resistivity_times_mean_free_path_along_best_axis_1e-16_ohm_m2": 76.7, "resistivity_times_mean_free_path_along_worst_axis_1e-16_ohm_m2": null}, "ground_state": {"method": "r²SCAN", "program": "dft", "energy_above_hull_meV_per_atom": 0, "magnetic_order": "antiferromagnetic", "kind_of_order_is_decided_in_this_method": false}, "notes_on_the_results": {"notes": ["The plasma frequency is 1.13 eV along b, 1.12 along a and 0.02 normal to the ab plane, with a root mean square of 0.92. On their own k-mesh, these sums have 0.13 states per eV and atom at the Fermi level.", "The resistivity times λ is 76.7 × 10⁻¹⁶ Ω m² along b, 78.1 along a and over 100000 normal to the ab plane, with a harmonic mean of 116. A product of over 999 isn't given as a value, since it is only rough, and the k-mesh's noise can make it far too low.", "A plasma frequency under 0.2 eV may be mostly the k-mesh's noise.", "In this method it has few carriers, whose number rests on a slight overlap of the bands, so these figures are only rough.", "The remaining notes are on the crystal's structure and ground state.", "The magnetic order is undecided, since the lowest states are too close to rank with confidence.", "The ground state leaves out spin–orbit coupling, which is strong on Rh, and can change or remove the moments, and with them the order and any gap."]}, "run_times": {"this_property": ["r²SCAN single point with band energies, 40 runs (24 atoms, 288 k-points, spin-polarised): from 64 s (bands at 464 k-points) to 7.1 min (bands at 320 k-points) on 16 vCPUs, summing to 2.0 h.", "BoltzTraP2, band interpolation and Boltzmann transport, 4 runs (24 atoms, 6 bands): from 3 s (65 irreducible k-points) to 10 s (1,392 irreducible k-points) on 4 vCPUs (AMD EPYC), summing to 19 s.", "BoltzTraP2, band interpolation and Boltzmann transport, 2 runs (24 atoms, 6 bands): 36 s (4,226 irreducible k-points) and 7.4 min (12,008 irreducible k-points) on 32 vCPUs (AMD EPYC).", "Together these used 36 vCPU-hours."]}}